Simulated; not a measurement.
{"formula": "Al2SiO5", "space_group": "Pnma", "property": "elastic stiffness", "method": {"name": "r²SCAN, from the stresses under strains of about 1% with the atoms relaxed, at 0 K", "program": "dft", "known_error": "In our tests of r²SCAN on semiconductors and insulators without moments, the bulk modulus was typically 6% from the measured one (167 crystals), and the shear modulus 4%, mostly too high (57)."}, "notes": ["The constants are the independent ones, in Voigt's notation, with x along a and y in the plane of a and b.", "The first three moduli are a polycrystal's, as Hill's means of Reuss's and Voigt's bounds, and they give the sound speeds and the Debye temperature. The hydrostatic bulk modulus is a single crystal's, in the limit of zero pressure. The minimum conductivity is Cahill's estimate of what vibrations alone would carry in the same solid fully disordered, at high temperature, and isn't the crystal's.", "An elastically stable crystal can still have unstable vibrations.", "The remaining notes are on the crystal's structure and ground state.", "The gap in r²SCAN is typically 20 to 30% too narrow, by our tests."], "structure": {"cell": {"a": 7.68, "b": 5.766, "c": 7.5}, "sites": [["Al", "4a", 0, 0, 0], ["Al", "4c", 0.1548, 0.25, 0.3574], ["Si", "4c", 0.3403, 0.25, 0.8464], ["O", "4c", 0.0018, 0.25, 0.5231], ["O", "4c", 0.0665, 0.25, 0.143], ["O", "4c", 0.4091, 0.25, 0.6399], ["O", "8d", 0.2227, 0.0142, 0.8743]], "relaxed_in": "r²SCAN", "starting_structure": "a measured one from the Crystallography Open Database"}, "values": {"bulk_modulus_GPa": 174, "shear_modulus_GPa": 94.3, "young_modulus_GPa": 239, "poisson_ratio": 0.27, "elastically_stable": true, "elastic_constants_GPa": {"C11": 228, "C12": 126, "C13": 108, "C22": 416, "C23": 94.5, "C33": 301, "C44": 76.9, "C55": 85.7, "C66": 119}, "density_g_per_cm3": 3.24, "hydrostatic_bulk_modulus_GPa": 169, "bulk_modulus_bounds_GPa": [169, 178], "shear_modulus_bounds_GPa": [91.0, 97.6], "universal_anisotropy_index": 0.42, "bulk_over_shear_modulus": 1.84, "young_moduli_along_x_y_z_GPa": [168, 342, 246], "linear_compressibilities_along_x_y_z_per_TPa": [2.85, 1.1, 1.96], "longitudinal_sound_speed_km_per_s": 9.61, "transverse_sound_speed_km_per_s": 5.39, "mean_sound_speed_km_per_s": 6.0, "debye_temperature_K": 819, "minimum_lattice_thermal_conductivity_W_per_m_K": 2.4}, "measured": ["The measured bulk modulus is 164 GPa, at room temperature, by high-pressure x-ray diffraction, on a single crystal (Burt et al., American Mineralogist, 2006).", "The measured Debye temperature is 809 K, from the elastic constants, on a single crystal (assessed by Robie, USGS Open-File Report 88-663, 1988).", "Crystals usually soften as they warm, so a modulus that is measured at room temperature tends to lie below the true one at 0 K.", "Measured: Debye temperature 772 K (sillimanite, from elastic constants).", "Measured: Debye temperature 900 K (calorimetric, adiabatic calorimetry below about 20 K).", "Measured: Poisson's ratio 0.271 (sillimanite, single crystal, 298 K, Hill average from single-crystal elastic constants, Brillouin scattering).", "Measured: Poisson's ratio 0.2705 (sillimanite, single crystal, isotropic average).", "Measured: Young's modulus 236 GPa (sillimanite, single crystal, isotropic average).", "Measured: Young's modulus 235.9 GPa (sillimanite).", "Measured: bulk modulus 170.8 GPa (sillimanite, single crystal, 298 K, adiabatic).", "Measured: bulk modulus 171.37 GPa (sillimanite, single crystal, 298 K, adiabatic, Hill average from single-crystal elastic constants, Brillouin scattering).", "Measured: bulk modulus 164 GPa (sillimanite, 298 K).", "Measured: density 3.25 g/cm³ (fibrolite (sillimanite)).", "Measured: density 3.25 g/cm³ (sillimanite, 293 K).", "Measured: longitudinal speed of sound 9.6 km/s (sillimanite).", "Measured: longitudinal speed of sound 9.35 km/s (sillimanite, single crystal, Reuss average from single-crystal constants, Brillouin scattering).", "Measured: longitudinal speed of sound 9.652 km/s (sillimanite, single crystal, Voigt average from single-crystal constants, Brillouin scattering).", "Measured: mean speed of sound 5.927 km/s (measured elastic constants).", "Measured: shear modulus 91.5 GPa (sillimanite, single crystal, 298 K, isotropic average).", "Measured: shear modulus 92.9 GPa (sillimanite).", "Measured: transverse speed of sound 5.353 km/s (sillimanite, single crystal, 298 K, Hill average from single-crystal elastic constants, Brillouin scattering).", "Measured: transverse speed of sound 5.417 km/s (sillimanite, single crystal, Voigt average of single-crystal stiffnesses, Brillouin scattering)."], "ground_state": {"method": "r²SCAN", "program": "dft", "energy_above_hull_meV_per_atom": 0, "magnetic_order": "none"}, "run_times": {"this_property": ["r²SCAN relaxation in a fixed cell for the elastic constants, 7 runs (32 atoms, 54 k-points): from 17 s (3 steps) to 68 s (6 steps) on 16 vCPUs, summing to 5.6 min."]}}